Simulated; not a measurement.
{"formula": "GeIrSe", "space_group": "P2_1/c", "property": "band gap under pressure", "method": {"name": "r²SCAN, from cells of slightly less and more volume with the shape and atoms relaxed, at 0 K", "program": "dft", "known_error": "In our tests of r²SCAN on nine mostly stiff crystals without moments, the gap's dE/d ln V was on average 1.0 eV from the measured one and its dE/dP 7 meV per GPa, though a soft crystal's error per GPa can be many times that."}, "notes": ["The slopes leave out spin–orbit coupling, which can change them."], "caution": "Some of these results are doubtful; see the notes after them.", "values": {"gap_slope_with_pressure_meV_per_GPa": 5.8, "gap_slope_with_log_volume_eV": -0.84, "least_direct_gap_slope_with_log_volume_eV": -2.48, "hydrostatic_bulk_modulus_GPa": 144}, "structure": {"cell": {"a": 6.155, "b": 6.15, "c": 6.263, "beta": 113.4}, "sites": [["Ge", "4e", 0.1551, 0.1416, 0.3257], ["Ir", "4e", 0.2286, 0.0035, 0.7089], ["Se", "4e", 0.3405, 0.6194, 0.6319]], "relaxed_in": "r²SCAN", "starting_structure": "a guess, made by putting other elements into another crystal's structure, and relaxing or resizing it with learned potentials"}, "ground_state": {"method": "r²SCAN", "program": "dft", "energy_above_hull_meV_per_atom": 0, "band_gap_eV": 1.0, "band_gap_with_spin_orbit_eV": 0.99, "magnetic_order": "none"}, "notes_on_the_results": {"notes": ["With 2% less and more volume (steps of 0.02 in ln V), and the shape and atoms relaxed, the pressure changes by +3.01 and −2.74 GPa, which is a bulk modulus of 144 GPa. Each 1% of volume changes a by 0.37%, b by 0.28% and c by 0.31%, and the angles too.", "The r²SCAN gap changes by +16 meV when squeezed and by −17 meV when stretched, so dE/d ln V is −0.84 eV and dE/dP is 5.8 meV per GPa.", "The least direct gap changes by +51 meV when squeezed and by −48 meV when stretched, so its dE/d ln V is −2.48 eV and its dE/dP is 17.2 meV per GPa.", "A slope of under 1 eV in the volume is within the method's error, so even its sign is unsure.", "The remaining notes are on the crystal's structure and ground state.", "An estimate puts this formula's other structure higher. It rests on a stored DFT result in the DFT code's r²SCAN+rVV10, shifted by a fit to the scale of the DFT code's r²SCAN. Only the shift depends on a structure that a learned potential relaxed.", "At its size, the gap in r²SCAN is typically 20 to 40% too narrow, by our tests, and can be under half the real one."]}, "run_times": {"this_property": ["r²SCAN relaxation in a fixed cell, 7 runs (12 atoms, 180 k-points): from 16 s (4 steps) to 54 s (6 steps) on 16 vCPUs (Intel Xeon), summing to 3.9 min.", "r²SCAN single point with band energies, 3 runs (12 atoms, 48 k-points, bands at 55 k-points): 39 to 41 s each on 4 vCPUs (Intel Xeon), summing to 2.0 min.", "Together these used 70 vCPU-minutes."]}}